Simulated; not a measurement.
{"formula": "NiCu5In2", "space_group": "P4/mmm", "property": "Bader charges", "method": {"name": "r²SCAN, with Bader's analysis of the density", "program": "our DFT code", "known_error": "In our tests on over 100 crystals, our DFT code's and VASP's mean charges of an element differed by 0.01 e in the median, and by about 0.3 e at most, in perchlorates, where our DFT code's match a calculation with all the electrons."}, "notes": ["Sites are numbered by element in the order of the structure's list, and are given only where an element's atoms differ by 0.05 e or more.", "A Bader charge is not an oxidation state: in a salt it's usually smaller, and in an alloy it also counts how the atoms share the space.", "Our own script averages the atoms' charges, and gives any maximum of the density on a bond between two like atoms of a non-metal or metalloid to those atoms.", "Electrons between the atoms, as in an electride, count as an atom's unless the density has a maximum there."], "caution": "The crystal's structure or ground state is in some doubt; see the notes after the results.", "values": {"mean_charges_e": {"Ni": -0.22, "Cu": -0.11, "In": 0.39}, "charges_of_unlike_sites_e": {"In1": 0.36, "In2": 0.42}, "mean_basin_volumes_Å3": {"Ni": 13.0, "Cu": 12.8, "In": 15.7}}, "structure": {"cell": {"a": 3.774, "c": 7.631}, "sites": [["Ni", "1a", 0, 0, 0], ["Cu", "1d", 0.5, 0.5, 0.5], ["Cu", "4i", 0, 0.5, 0.2484], ["In", "1b", 0, 0, 0.5], ["In", "1c", 0.5, 0.5, 0]], "relaxed_in": "r²SCAN", "starting_structure": "a calculated one from the Open Quantum Materials Database"}, "ground_state": {"method": "r²SCAN", "program": "our DFT code", "energy_above_hull_meV_per_atom": 82, "magnetic_order": "none"}, "notes_on_the_results": {"notes": ["The remaining notes are on the crystal's structure and ground state.", "The crystal's relaxation moved far from the starting structure."]}, "run_times": {"this_property": ["Our DFT code, r²SCAN single point with Bader charges (8 atoms, 810 k-points): 44 s on 4 vCPUs (Intel Xeon)."]}}